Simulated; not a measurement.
{"formula": "Cr2RhTe6", "space_group": "P-31m", "property": "Bader charges", "method": {"name": "r²SCAN+rVV10, with Bader's analysis of the density", "program": "our DFT code", "known_error": "In our tests on over 100 crystals, our DFT code's and VASP's mean charges of an element differed by 0.01 e in the median, and by about 0.3 e at most, in perchlorates, where our DFT code's match a calculation with all the electrons."}, "notes": ["A Bader charge is not an oxidation state: in a salt it's usually smaller, and in an alloy it also counts how the atoms share the space.", "Our own script averages the atoms' charges, and gives any maximum of the density on a bond between two like atoms of a non-metal or metalloid to those atoms.", "Electrons between the atoms, as in an electride, count as an atom's unless the density has a maximum there.", "The values leave out spin–orbit coupling.", "The remaining notes are on the crystal's structure and ground state.", "r²SCAN+rVV10 can give a metal moments that are too large, or that the real one lacks, and can choose the wrong order."], "structure": {"cell": {"a": 6.691, "c": 5.913}, "sites": [["Cr", "2c", "1/3", "2/3", 0], ["Rh", "1a", 0, 0, 0], ["Te", "6k", 0.3293, 0, 0.253]], "relaxed_in": "r²SCAN+rVV10", "starting_structure": "a calculated one from the Alexandria database"}, "values": {"mean_charges_e": {"Cr": 0.91, "Rh": -0.16, "Te": -0.28}, "mean_basin_volumes_Å3": {"Cr": 12.0, "Rh": 17.5, "Te": 31.3}}, "ground_state": {"method": "r²SCAN+rVV10", "program": "our DFT code", "energy_above_hull_meV_per_atom": 54, "magnetic_order": "antiferromagnetic"}, "run_times": {"this_property": ["Our DFT code, r²SCAN+rVV10 single point with Bader charges (18 atoms, 256 k-points, spin-polarised): 37 s on 16 vCPUs (Intel Xeon)."]}}